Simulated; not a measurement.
{"formula": "Sc5InGa4", "space_group": "P4/mmm", "property": "relaxed structure and formation energy", "method": {"name": "r²SCAN", "program": "dft", "known_error": "On alloys and other crystals with few anions or none in our tests, it missed measured formation enthalpies by 0.05 eV per atom and volumes by 1.5% on average. Its competing phases and elements may have used any of our builds. Put on one zero, their energies agreed within 0.13 meV per atom in nine of ten, but about one magnetic run in fifty ended in another state."}, "notes": ["A learned potential took the relaxation's first steps, and DFT finished it. No distortion of lower symmetry was looked for, except any that an order of spins or orbitals brings, so the crystal may be unstable against one.", "The hull is built from a list of measured and predicted phases of these elements, in the same method. Most of those were relaxed by a learned potential and then loosely by DFT, which in a few left the potential's cell as it was.", "In our tests the cohesive energies of 22 transition metals missed by 0.4 eV per atom on average, and a compound carries its elements' errors in proportion.", "The states at the Fermi level are averaged over about 0.1 eV.", "A label such as Sc1 counts that element's sites, in the structure's order.", "The formation energy is relative to hcp Sc (ferromagnetic in r²SCAN, unlike the real metal; the moments lower that metal by about 40 meV per Sc atom), tetragonal In and α-Ga.", "Our list of phases has no other structure of this formula, so none was compared."], "caution": "Some of these results are doubtful; see the notes after them.", "values": {"formation_energy_eV_per_atom": -0.605, "energy_above_hull_meV_per_atom": 53, "cohesive_energy_eV_per_atom": 3.99, "band_gap_eV": 0.0, "states_at_fermi_level_per_eV_per_atom": 0.39, "unenhanced_sommerfeld_coefficient_mJ_per_K2_per_mol_of_atoms": 0.91, "density_g_per_cm3": 5.29, "volume_Å3_per_atom": 19.4, "magnetic_order": "antiferromagnetic", "kind_of_order_is_decided_in_this_method": true, "net_moment_μB_per_formula_unit": 0.0, "dimensions_of_bonding": 3, "is_polar": false, "nearest_neighbours_Å": {"Sc–Ga": 2.89, "Sc–In": 3.09}, "neighbours": {"Sc1": "8 Ga at 2.89 Å and 6 Sc (4 at 3.33 and 2 at 3.36 Å)", "Sc2": "8 Ga (4 at 2.89 and 4 at 2.91 Å) and 6 Sc (4 at 3.33, 1 at 3.36 and 1 at 3.40 Å)", "Sc3": "4 Ga at 2.90 Å, 4 In at 3.09 Å and 5 Sc (4 at 3.33 and 1 at 3.40 Å)", "In": "8 Sc at 3.09 Å and 4 In at 3.33 Å", "Ga1": "8 Sc at 2.89 Å and 6 Ga (4 at 3.33, 1 at 3.35 and 1 at 3.39 Å)", "Ga2": "8 Sc (4 at 2.90 and 4 at 2.91 Å) and 5 Ga (4 at 3.33 and 1 at 3.39 Å)"}, "shortest_distances_of_other_pairs_Å": {"In–Ga": 3.69}, "lowest_mixture_of_other_formulas": [{"formula": "ScGa", "space_group": "Cmcm", "share_of_atoms": 0.8, "formation_energy_eV_per_atom": -0.683, "structure_is_from": "the Materials Project"}, {"formula": "ScIn", "space_group": "P4/mmm", "share_of_atoms": 0.2, "formation_energy_eV_per_atom": -0.556, "structure_is_from": "the Materials Project"}], "energy_above_that_mixture_meV_per_atom": 53}, "structure": {"cell": {"a": 3.328, "c": 17.512}, "sites": [["Sc", "1a", 0, 0, 0], ["Sc", "2g", 0, 0, 0.1918], ["Sc", "2g", 0, 0, 0.386], ["In", "1d", 0.5, 0.5, 0.5], ["Ga", "2h", 0.5, 0.5, 0.0957], ["Ga", "2h", 0.5, 0.5, 0.2892]], "relaxed_in": "r²SCAN", "before_relaxation": {"source": "a calculated one from the Alexandria database", "space_group": "P4/mmm", "cell": {"a": 3.339, "c": 17.637}, "sites": [["Sc", "1a", 0, 0, 0], ["Sc", "2g", 0, 0, 0.1918], ["Sc", "2g", 0, 0, 0.3861], ["In", "1d", 0.5, 0.5, 0.5], ["Ga", "2h", 0.5, 0.5, 0.0956], ["Ga", "2h", 0.5, 0.5, 0.2892]]}}, "notes_on_the_results": {"notes": ["The relaxed crystal is itself among the listed phases, one from Alexandria.", "Only some starts reach its moments, and DFT often gives such a metal moments that the real one lacks, so this one's may not be real."]}, "run_times": {"relaxation_and_ground_state": ["The learned potential PET-MAD, first guess at the structure, which DFT may not use (10 atoms): 10 s on 4 vCPUs (AMD EPYC).", "r²SCAN single point, 12 runs: from 9 s (10 atoms, 200 k-points, light settings) to 28 s (20 atoms, 81 k-points, spin-polarised, light settings) on 4 vCPUs (AMD EPYC), summing to 3.8 min.", "r²SCAN single point, 9 runs (spin-polarised): from 9 s (20 atoms, 98 k-points, light settings) to 22 s (20 atoms, 100 k-points, light settings) on 16 vCPUs (AMD EPYC), summing to 2.4 min.", "r²SCAN relaxation (10 atoms, 256 k-points, 5 steps): 9 s on 16 vCPUs (AMD EPYC).", "r²SCAN single point with band energies (10 atoms, 484 k-points, bands at 141 k-points, spin-polarised): 41 s on 16 vCPUs (AMD EPYC).", "Together these used 67 vCPU-minutes."]}}